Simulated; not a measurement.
{"material": "amorphous SiO₂/largely crystalline HfO₂ with an oxide layer of 75% Pa and 25% B", "family": "dipole layers between amorphous silica and largely crystalline hafnia", "design": {"dopant": "B", "codopant": "Pa", "share": 75}, "added_cations_1e14_per_cm2": {"B": 1.81, "Pa": 5.44}, "method": "Learned potentials made this structure. NEP89 quenched the two films, and PET-MAD relaxed them, and then, with every mass set to 25 u, melted the middle of the stack at 5000 K, held it at 3200 K for 4.5 ps, cooled it to 1400 K in 9 ps and then to 100 K, and relaxed it. r²SCAN at 500 eV (PAW, Γ point, dipole correction) then relaxed it for up to 12 steps, towards 0.12 eV/Å. Atoms tagged 0 stayed where the potentials put them, and those tagged 2 moved as one body. The undoped stacks' and crystalline oxides' values were calculated beforehand in the DFT code, with the same PAW files. A threshold shift is the vacuum step of a blank, which is the same stack with a layer of HfO₂, less this stack's.", "check_against_measurements": "This method missed its check: for six elements, differences between mean shifts were 0.32 V off, where 0.25 was allowed and predicting no change gives 0.44. That supports a large change's direction, and not its size. The other quantities are unchecked. No measured shift was compared for B. No measured shift was compared for Pa.", "limits": "There is no silicon channel, gate metal or fixed charge, and the layer was put at the interface by hand. The potentials have no explicit long-range electrostatics. PET-MAD's energies favour large dipoles more than r²SCAN's do, so it probably exaggerates differences between layers. The slab's free faces can set its gap. The melt's height is fixed by an assumed volume for each oxide, which the added thickness mostly repeats.", "note": "This is one small glass. Its step scatters from glass to glass by 0.6 to 1.2 V, depending on the layer, so only the mean of many is a prediction. A state's shares are as the DFT code divides it among the atoms, and another division would give other shares.", "zero_of_the_shifts": "The blank only adds HfO₂ to HfO₂, which should shift nothing, yet its vacuum step lies 0.26 ± 0.05 V from that of the stack with no layer, for an unknown cause. So the zero of these shifts is unsure by about that much, and those from the blank were mostly more negative than the measured ones. This layer's mean shift is negative from the blank and positive from the stack with no layer, so the calculation doesn't show which way it moves a threshold.", "threshold_shift_of_all_cells_V": {"mean": -0.244, "standard_error": 0.064, "cells": 126, "mean_from_the_stack_with_no_layer": 0.022}, "r2SCAN": {"vacuum_step_hafnia_less_silica_eV": -0.641, "slab_gap_eV": 2.529, "highest_filled_state_shares": {"O": 0.95, "Si": 0.0, "Hf": 0.05, "Pa": 0.0, "B": 0.0}, "lowest_empty_state_shares": {"O": 0.09, "Si": 0.0, "Hf": 0.0, "Pa": 0.9, "B": 0.0}, "threshold_shift_V": -1.15, "largest_force_left_eV_per_angstrom": 0.098, "dopants": {"B": {"effective_coordination_number": 2.99, "oxygen_bond_angstrom": 1.389, "share_of_its_oxygens_on_Si": 0.0, "share_of_its_oxygens_on_Hf": 0.83}, "Pa": {"effective_coordination_number": 5.27, "oxygen_bond_angstrom": 2.183, "share_of_its_oxygens_on_Si": 0.12, "share_of_its_oxygens_on_Hf": 0.65}}, "Si_O_Si_bridges": 44, "oxygens_on_one_Si": 8, "O_O_bonds": 0}, "structure_from_the_learned_potentials": {"cell_angstrom": [10.5, 10.5, 30.0], "elements": "O O Si O Si O Si O O O O Si O Si O O Si O O O O O O Si O O O O Si O O O Si Si Si O O Si O O Si O Si O O Si Si O O Si O Si Si O Si Si O O O O O O O O O O O Si O O Si Si Hf O O Hf O Hf Hf O O O O O O Hf O Hf O O O O O Hf Hf O Hf Hf O O Hf Hf O O Hf Hf Hf O O Hf O Hf O O O O O O Hf Hf O O O Hf O Hf O O O O O O O O O O O O Hf O O O Hf Hf O Pa O O O O Pa O Pa O O O O O B O O Pa O Pa O O B O O Pa", "tags": "11100011000100101010111111001111011110100100110001010000101110011011010122222211221222221121222212211121121121211122221212121121112111112112112111111111111111111111111111", "positions_angstrom": [[4.847, 3.458, 9.662], [3.498, 5.561, 10.183], [0.603, 6.158, 11.105], [10.055, 2.446, 9.263], [4.059, 4.326, 6.313], [10.076, 6.903, 8.105], [3.408, 6.062, 11.716], [5.516, 8.744, 14.452], [9.13, 8.247, 6.226], [6.52, 6.773, 8.068], [8.006, 0.011, 6.158], [4.297, 8.808, 10.952], [5.602, 4.932, 6.247], [1.937, 6.441, 6.005], [1.141, 7.319, 10.073], [5.473, 0.71, 6.895], [6.341, 5.358, 12.311], [7.048, 4.171, 8.3], [7.188, 6.744, 12.546], [9.766, 10.467, 8.011], [8.833, 0.317, 10.412], [5.623, 8.217, 10.25], [3.397, 9.44, 9.759], [3.158, 0.558, 9.67], [6.578, 5.127, 10.715], [9.785, 6.652, 11.887], [3.003, 5.303, 5.467], [2.064, 6.485, 7.63], [8.82, 10.474, 11.985], [6.977, 4.203, 13.256], [2.128, 3.348, 9.659], [4.705, 5.516, 12.558], [3.913, 1.186, 6.739], [8.385, 7.456, 11.687], [6.428, 3.817, 9.77], [4.556, 9.789, 12.292], [1.842, 5.761, 12.118], [9.46, 9.825, 6.521], [6.986, 2.599, 10.663], [7.665, 1.368, 8.353], [1.809, 9.397, 6.262], [8.064, 7.648, 10.09], [6.841, 5.403, 7.244], [6.835, 9.361, 8.271], [8.632, 8.909, 12.336], [0.58, 3.331, 10.169], [6.793, 7.977, 9.127], [0.389, 10.054, 5.737], [3.007, 0.001, 6.03], [4.135, 9.424, 13.929], [3.948, 2.685, 6.021], [3.463, 4.2, 9.336], [1.074, 7.456, 8.466], [0.328, 6.162, 5.7], [9.141, 1.09, 9.027], [9.542, 6.713, 6.578], [5.688, 9.408, 16.965], [3.537, 4.511, 7.794], [4.514, 1.046, 10.389], [4.098, 0.408, 14.624], [0.117, 4.869, 10.237], [3.166, 1.264, 8.185], [1.465, 8.93, 7.825], [0.555, 2.726, 11.668], [3.315, 4.015, 19.511], [2.218, 7.992, 5.5], [10.318, 0.374, 12.478], [3.441, 1.779, 13.989], [8.254, 5.712, 6.465], [1.758, 0.754, 10.509], [6.946, 0.243, 7.401], [1.1, 1.22, 11.947], [9.914, 8.768, 24.096], [2.91, 2.271, 22.527], [8.159, 4.675, 24.522], [8.163, 0.861, 23.007], [9.908, 2.273, 22.524], [4.661, 0.861, 23.01], [1.213, 3.163, 16.222], [2.443, 4.445, 17.177], [2.911, 7.519, 22.51], [1.162, 9.913, 24.528], [9.146, 8.665, 19.109], [8.165, 9.917, 24.528], [9.912, 4.992, 22.708], [6.413, 8.77, 24.1], [6.411, 10.246, 22.718], [1.164, 6.107, 22.99], [3.925, 6.764, 15.816], [1.095, 6.15, 20.79], [4.659, 9.916, 24.533], [6.502, 9.144, 19.644], [9.917, 7.519, 22.508], [2.913, 3.524, 24.108], [6.412, 3.528, 24.104], [8.16, 2.231, 24.48], [2.752, 2.278, 20.447], [9.91, 3.525, 24.106], [9.914, 10.246, 22.712], [2.778, 8.657, 14.335], [2.166, 7.763, 16.049], [8.657, 4.784, 18.398], [4.664, 2.229, 24.484], [6.171, 4.051, 19.194], [1.484, 5.078, 18.991], [1.162, 0.86, 23.006], [10.024, 2.22, 20.428], [10.116, 6.311, 18.642], [1.162, 7.471, 24.466], [10.107, 7.417, 20.387], [1.162, 4.669, 24.524], [5.804, 1.466, 11.767], [6.094, 4.86, 15.913], [9.126, 5.851, 16.202], [6.412, 4.992, 22.702], [8.165, 7.477, 24.462], [6.407, 2.272, 22.523], [2.914, 4.989, 22.71], [1.017, 10.326, 17.961], [8.163, 6.11, 22.988], [8.628, 1.447, 14.952], [4.664, 4.674, 24.524], [8.244, 6.466, 20.748], [2.912, 8.768, 24.098], [1.155, 1.086, 21.005], [8.071, 10.392, 19.084], [1.158, 2.226, 24.481], [5.047, 6.273, 18.07], [6.254, 1.759, 15.582], [2.595, 0.826, 18.992], [6.414, 7.522, 22.51], [0.371, 8.724, 16.775], [1.039, 3.513, 20.318], [2.238, 1.193, 13.054], [4.374, 2.126, 17.581], [8.057, 3.351, 17.148], [4.666, 7.476, 24.462], [9.946, 0.815, 18.97], [6.548, 2.448, 20.326], [2.912, 10.244, 22.714], [7.775, 8.074, 15.624], [4.693, 1.515, 20.719], [4.663, 6.108, 22.989], [9.1, 7.807, 17.183], [6.534, 1.179, 18.77], [7.176, 10.455, 15.376], [4.76, 6.067, 20.886], [10.292, 4.143, 15.11], [1.334, 8.701, 19.554], [8.516, 3.544, 20.015], [6.076, 7.119, 19.94], [0.869, 6.294, 15.503], [5.882, 7.095, 16.105], [2.818, 2.83, 15.013], [7.447, 0.593, 12.656], [8.353, 10.012, 17.104], [3.785, 8.552, 19.424], [7.529, 6.63, 18.007], [10.284, 5.472, 15.563], [2.346, 6.957, 18.28], [4.651, 2.359, 13.05], [4.61, 4.136, 17.672], [0.054, 3.941, 17.956], [4.455, 10.436, 18.316], [8.136, 1.072, 20.861], [3.503, 7.654, 11.712], [2.505, 8.055, 19.139], [2.807, 9.509, 17.127], [0.956, 1.314, 16.694], [7.684, 3.393, 15.182]]}, "structure_after_r2SCAN": {"cell_angstrom": [10.5, 10.5, 30.0], "elements": "O O Si O Si O Si O O O O Si O Si O O Si O O O O O O Si O O O O Si O O O Si Si Si O O Si O O Si O Si O O Si Si O O Si O Si Si O Si Si O O O O O O O O O O O Si O O Si Si Hf O O Hf O Hf Hf O O O O O O Hf O Hf O O O O O Hf Hf O Hf Hf O O Hf Hf O O Hf Hf Hf O O Hf O Hf O O O O O O Hf Hf O O O Hf O Hf O O O O O O O O O O O O Hf O O O Hf Hf O Pa O O O O Pa O Pa O O O O O B O O Pa O Pa O O B O O Pa", "tags": "11100011000100101010111111001111011110100100110001010000101110011011010122222211221222221121222212211121121121211122221212121121112111112112112111111111111111111111111111", "positions_angstrom": [[4.86, 3.499, 9.672], [3.518, 5.63, 10.174], [0.612, 6.176, 11.103], [10.055, 2.446, 9.263], [4.059, 4.326, 6.313], [10.076, 6.903, 8.105], [3.429, 6.148, 11.705], [6.034, 9.218, 14.358], [9.13, 8.247, 6.226], [6.52, 6.773, 8.068], [8.006, 0.011, 6.158], [4.357, 8.824, 10.923], [5.602, 4.932, 6.247], [1.937, 6.441, 6.005], [1.14, 7.338, 10.072], [5.473, 0.71, 6.895], [6.363, 5.478, 12.273], [7.048, 4.171, 8.3], [7.194, 6.887, 12.506], [9.766, 10.467, 8.011], [8.881, 0.341, 10.421], [5.615, 8.125, 10.226], [3.455, 9.469, 9.748], [3.352, 0.598, 9.667], [6.586, 5.204, 10.686], [9.789, 6.669, 11.891], [3.003, 5.303, 5.467], [2.064, 6.485, 7.63], [8.991, 10.535, 11.988], [7.098, 4.375, 13.2], [2.129, 3.408, 9.642], [4.742, 5.635, 12.54], [3.913, 1.186, 6.739], [8.433, 7.538, 11.656], [6.436, 3.868, 9.776], [4.828, 9.876, 12.147], [1.866, 5.81, 12.109], [9.46, 9.825, 6.521], [7.076, 2.666, 10.637], [7.665, 1.368, 8.353], [1.809, 9.397, 6.262], [8.099, 7.714, 10.067], [6.841, 5.403, 7.244], [6.835, 9.361, 8.271], [8.747, 8.978, 12.296], [0.586, 3.351, 10.155], [6.793, 7.977, 9.127], [0.389, 10.054, 5.737], [3.007, 0.001, 6.03], [4.624, 9.81, 13.83], [3.948, 2.685, 6.021], [3.477, 4.248, 9.348], [1.074, 7.456, 8.466], [0.328, 6.162, 5.7], [9.141, 1.09, 9.027], [9.542, 6.713, 6.578], [6.356, 10.129, 16.76], [3.537, 4.511, 7.794], [4.841, 0.982, 10.166], [4.686, 0.911, 14.21], [0.11, 4.886, 10.25], [3.166, 1.264, 8.185], [1.465, 8.93, 7.825], [0.593, 2.75, 11.659], [4.106, 4.694, 19.439], [2.218, 7.992, 5.5], [10.521, 0.365, 12.447], [3.705, 2.172, 13.721], [8.254, 5.712, 6.465], [2.079, 0.883, 10.657], [6.946, 0.243, 7.401], [1.273, 1.319, 12.014], [10.726, 9.354, 23.94], [3.723, 2.856, 22.371], [8.972, 5.26, 24.367], [8.975, 1.446, 22.852], [10.721, 2.858, 22.368], [5.474, 1.446, 22.855], [1.852, 3.817, 16.058], [3.191, 4.934, 17.08], [3.723, 8.104, 22.355], [1.974, 10.498, 24.372], [9.754, 9.199, 19.052], [8.978, 10.502, 24.373], [10.725, 5.577, 22.552], [7.225, 9.355, 23.944], [7.223, 10.831, 22.562], [1.976, 6.692, 22.835], [4.593, 7.281, 15.745], [1.866, 6.715, 20.629], [5.471, 10.502, 24.377], [7.108, 9.814, 19.413], [10.73, 8.104, 22.352], [3.725, 4.11, 23.953], [7.224, 4.113, 23.948], [8.972, 2.816, 24.324], [3.552, 2.899, 20.289], [10.723, 4.111, 23.95], [10.726, 10.831, 22.556], [3.278, 9.135, 14.331], [2.821, 8.256, 16.09], [9.352, 5.377, 18.27], [5.476, 2.814, 24.328], [6.999, 4.727, 19.094], [2.181, 5.663, 18.832], [1.975, 1.445, 22.85], [10.816, 2.749, 20.291], [10.845, 6.904, 18.512], [1.974, 8.056, 24.31], [10.907, 8.018, 20.245], [1.975, 5.254, 24.368], [5.937, 1.483, 11.696], [6.779, 5.505, 15.795], [9.785, 6.551, 16.04], [7.224, 5.578, 22.547], [8.977, 8.062, 24.306], [7.22, 2.857, 22.368], [3.726, 5.575, 22.554], [1.803, 10.964, 17.776], [8.975, 6.695, 22.833], [9.182, 2.014, 14.755], [5.476, 5.259, 24.369], [9.021, 6.992, 20.614], [3.724, 9.353, 23.943], [1.974, 1.69, 20.852], [8.822, 10.981, 18.948], [1.97, 2.811, 24.325], [5.804, 6.901, 17.982], [6.87, 2.385, 15.447], [3.336, 1.437, 18.831], [7.226, 8.108, 22.354], [1.07, 9.291, 16.7], [1.8, 4.06, 20.064], [2.327, 1.447, 13.212], [5.172, 2.764, 17.672], [8.716, 4.013, 16.949], [5.478, 8.061, 24.306], [10.72, 1.333, 18.845], [7.366, 3.064, 20.179], [3.724, 10.829, 22.559], [8.379, 8.735, 15.502], [5.483, 2.061, 20.534], [5.475, 6.694, 22.833], [9.758, 8.452, 17.065], [7.362, 1.826, 18.623], [7.78, 11.042, 15.274], [5.589, 6.72, 20.741], [10.842, 4.739, 14.969], [2.022, 9.278, 19.445], [9.311, 4.079, 19.839], [6.962, 7.705, 19.837], [1.6, 6.735, 15.503], [6.528, 7.69, 15.973], [3.335, 3.318, 14.754], [7.698, 0.754, 12.72], [9.07, 10.589, 16.975], [4.47, 9.194, 19.343], [8.251, 7.248, 17.915], [10.919, 6.054, 15.463], [3.076, 7.562, 18.184], [4.609, 2.682, 12.465], [5.351, 4.779, 17.634], [0.73, 4.581, 17.752], [5.232, 11.038, 18.335], [8.925, 1.649, 20.718], [3.507, 7.751, 11.74], [3.218, 8.67, 19.052], [3.556, 10.076, 17.049], [1.636, 1.962, 16.548], [8.284, 3.965, 14.997]]}, "run_times": ["melt and quench of 2 cells with the learned potential PET-MAD, 64 runs (170 atoms): 2,174 to 5,826 s each on 4 vCPUs (AMD EPYC, Intel Xeon).", "r²SCAN relaxation, 128 runs (170 atoms): 224 to 2,794 s each on 16 vCPUs (AMD EPYC, Intel Xeon).", "HSE06 single point, 4 runs (170 atoms): 547 to 1,471 s each on 16 vCPUs (AMD EPYC, Intel Xeon)."]}